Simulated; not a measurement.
{"formula": "CoCr2O4", "space_group": "Fd-3m", "property": "the electronic and static permittivities, Born charges and optical vibrations at Γ", "method": {"name": "the dielectric response, starting from the crystal as relaxed in r²SCAN", "program": "our DFT code", "run_in": "PBEsol+U", "as_run": ["Perturbation theory here doesn't take r²SCAN with spin, so the crystal was relaxed again in PBEsol+U, with a U of 3.32 eV on Co and 2.8 eV on Cr. Its cell is then 0.3% larger, and its gap on the k-mesh is 2.21 eV."], "in_general": "Perturbation theory gives the electronic permittivity and Born charges, without dispersion corrections. Where it can't take the ground state's functional, the crystal is relaxed in another. Harmonic vibrations give the ions' part. Against measurements, r²SCAN's electronic permittivity was typically 5% off (HSE06's 2%), at worst 31% high or 66% low, and the top frequency 3%. Across 120 crystals, r²SCAN's static permittivity was typically 4% off below 20, and 21% above. Our DFT code gives the electrons' response and force constants. A repeat uses VASP. Our own scripts take slopes where VASP gives only forces or Berry phases, impose symmetry and sum rules, find the modes, and apply Gonze and Lee's formulas.", "caveats": ["In our tests on other crystals, without a U, PBEsol's electronic permittivity was typically 10% above measurement, and more at narrow gaps."]}, "notes": ["Our DFT code calculated the response to a field and the vibrations at Γ by perturbation theory in PBEsol+U, for the relaxed crystal, in its magnetic order."], "values": {"electronic_permittivity": 6.08, "static_permittivity": 11.2, "refractive_index": 2.465, "birefringence": 0, "lowest_optical_vibration_at_Γ_in_cm⁻¹": 192, "highest_vibration_at_Γ_without_the_longitudinal_shift_in_cm⁻¹": 664, "highest_vibration_at_Γ_with_the_longitudinal_shift_in_cm⁻¹": 672}, "structure": {"origin_choice": 2, "cell": {"a": 8.315}, "sites": [["Co", "8a", 0.125, 0.125, 0.125], ["Cr", "16d", 0.5, 0.5, 0.5], ["O", "32e", 0.2614, 0.2614, 0.2614]], "relaxed_in": "r²SCAN", "starting_structure": "a measured one from the Crystallography Open Database"}, "notes_on_the_results": {"notes": ["Perturbation theory here doesn't take r²SCAN with spin, so the crystal was relaxed again in PBEsol+U, with a U of 3.32 eV on Co and 2.8 eV on Cr. Its cell is then 0.3% larger, and its gap on the k-mesh is 2.21 eV. In our tests on other crystals, without a U, PBEsol's electronic permittivity was typically 10% above measurement, and more at narrow gaps.", "Electronic permittivity ε∞, with the ions held: 6.08. Well below the gap and above the vibrations, the mean gives a refractive index of 2.465.", "Born charges in e, as means over directions: Co +2.40, Cr +3.10 (principal values +2.61, +2.61 and +4.08), O −2.15.", "Static permittivity, with the ions free and the cell held: 11.2. Of the 5.14 that the ions add to the mean, 3.53 comes from the vibration at 481 cm⁻¹ (kinetic energy 66% O and 34% Cr), 0.73 from that at 583 cm⁻¹ (80% O and 19% Cr) and 0.67 from that at 208 cm⁻¹ (60% Co, 27% Cr and 13% O). The polar vibrations' mean frequency, weighted by what each adds and taken over inverse squares, is 387 cm⁻¹.", "Optical vibrations at Γ, without the longitudinal shift, in cm⁻¹: 192 (×3), 196 (×3), 208* (×3), 323 (×2), 387* (×3), 426 (×3), 450 (×2), 452 (×3), 478 (×2), 481* (×3), 494, 499 (×3), 582 (×3), 583* (×3), 635, 664. Those marked * are infrared-active. The lowest one's kinetic energy is 94% Co, and the highest one's 100% O. With the field that a long polar wave brings, the highest frequency in any direction is 672 cm⁻¹, and that vibration's kinetic energy is 73% O and 24% Cr."]}, "run_times": {"this_calculation": ["Our DFT code, PBEsol+U single point, 5 runs (14 atoms, spin-polarised): from 9 s (4×4×4 k-mesh, light settings) to 13 s (7×7×7 k-mesh) on 4 vCPUs (AMD EPYC), summing to 53 s.", "Our DFT code, PBEsol+U search for the lowest filling of the orbitals, 2 runs (14 atoms, 16 k-points, spin-polarised, light settings): 3 to 7 s each on 4 vCPUs (AMD EPYC).", "Our DFT code, PBEsol+U relaxation (14 atoms, 4×4×4 k-mesh, spin-polarised, 4 steps): 16 s on 4 vCPUs (AMD EPYC).", "Our DFT code, PBEsol+U single point with band energies, 4 runs (14 atoms, 7×7×7 k-mesh, spin-polarised): from 15 s (bands at 15 k-points) to 24 s (bands at 21 k-points) on 4 vCPUs (AMD EPYC), summing to 73 s.", "Our DFT code, PBEsol+U DFPT Γ-point phonons, permittivity and Born charges with their ground state (14 atoms, 5×5×5 k-mesh, spin-polarised): 99 s on 16 vCPUs (AMD EPYC).", "Together these used 37 vCPU-minutes."]}}